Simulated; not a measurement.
{"material": "amorphous Hf₅₃Al₃₆Sr₁₁ oxide", "family": "amorphous high-κ oxides", "design": {"base": "Hf", "second": "Al", "second_percent": 36, "third": "Sr", "third_percent": 11, "fourth": null, "fourth_percent": 0, "nitrogen": 0}, "nominal_atomic_percent": {"Al": 13.28, "Hf": 19.56, "O": 63.1, "Sr": 4.06}, "method": "One cell of this glass, which learned potentials quenched from the melt and DFT then relaxed. One cell's values scatter about the glass's. Springs kept the hot anions from pairing. So fast a quench leaves more disorder than a real glass has, and the composition may really crystallise or unmix. VASP then calculated the cells in r²SCAN+rVV10 at one k-point, without spin. A cell counts as relaxed if no force is over 0.15 eV/Å. A learned potential proposes how the ions follow a strain or a field, and directions in which it slides are pinned. That can leave one cell's modulus a fifth too high. The moduli are Voigt's averages, an upper bound. Neighbours are counted within 1.32 times the cation's usual distance to its three nearest anions, and their means are over the cations. The mean bond length averages each kind of bond's median. The formation energy is from the elements' crystals and molecules, whose runs had their own cutoff and k-meshes, with no correction. The electrons' responses are plain r²SCAN's. The spectrum is of independent electrons on a finer mesh, with the empty bands raised by HSE06's shift. Tauc's line is fitted where α is 30,000 to 200,000 per cm, and no gap is given where it ends well below the cells' lowest transitions. The index is at 633 nm, from ε∞ in a finite field, with that spectrum's dispersion.", "check_against_measurements": {"summary": "Against measurements on dense films and bulk glasses of oxides and oxynitrides, this method's mean error, and its root-mean-square error in a change, were: density 1% low and 5% (45 cases); Young's modulus 18% low and 21% (29 cases); index 1% high and 3% (34 cases); dielectric constant κ 3% low and 37% (76 cases); Tauc gap 13% low and 23% (31 cases, and 1 with no value). Over amorphous materials of all sorts, they were 1% high and 2% for 50 bond lengths, and 1% high and 13% for 53 coordination numbers. No formation energy or thermal conductivity was compared.", "properties": {"density": {"bar": "met", "least_change_taken_as_resolved": "12%"}, "Young's modulus": {"bar": "missed, with an error in a change of 21% (23% among films), against a bar of 11% and 64% for predicting no change", "least_change_taken_as_resolved": "26%"}, "refractive index": {"bar": "missed, with an error in a change of 4.1% among films, against a bar of 3.5% and 19% for predicting no change", "least_change_taken_as_resolved": "7%"}, "dielectric constant κ": {"bar": "missed, with an error in a change of 37% (45% among films), against a bar of 15% and 90% for predicting no change", "least_change_taken_as_resolved": "57%"}, "Tauc gap": {"bar": "missed, with an error in a change of 23%, against a bar of 9% and 39% for predicting no change", "least_change_taken_as_resolved": "26%"}, "mean bond length": {"bar": "missed, with an error in a change of 2.7% among films, against a bar of 2% and 22% for predicting no change", "least_change_taken_as_resolved": "4%"}, "mean coordination number": {"bar": "missed, with an error in a change of 13% (15% among films), against a bar of 10% and 69% for predicting no change", "least_change_taken_as_resolved": "17%"}}}, "atoms_in_the_cell": {"Al": 14, "Hf": 20, "O": 65, "Sr": 4}, "density_g_per_cm3": 7.13, "youngs_modulus_gpa": 133.601, "mean_coordination": 5.895, "mean_bond_length_angstrom": 2.085, "formation_energy_ev_per_atom": -3.536, "static_dielectric_constant": 15.761, "refractive_index": 1.931, "tauc_gap_ev": 5.581, "bulk_modulus_gpa": 130.617, "shear_modulus_gpa": 50.244, "electronic_dielectric_constant": 3.638, "hse06_gap_between_levels_at_gamma_ev": 5.145, "failures": [], "structure_from_the_learned_potential": {"cubic_cell_side_angstrom": 10.773, "positions_angstrom": {"Al": [[7.827, 2.021, 7.575], [3.096, 10.109, 3.908], [5.057, 9.344, 0.681], [8.832, 3.402, 9.997], [3.577, 8.386, 5.866], [8.15, 1.72, 4.761], [5.889, 9.021, 3.888], [5.213, 3.038, 5.845], [6.251, 4.599, 2.536], [7.576, 10.223, 9.502], [2.329, 3.008, 6.932], [9.164, 3.969, 2.034], [7.865, 6.031, 0.177], [7.2, 10.465, 1.801]], "Hf": [[10.48, 3.269, 5.087], [8.252, 9.441, 6.303], [5.899, 7.818, 8.527], [1.163, 6.21, 5.103], [2.323, 6.051, 8.024], [2.552, 3.382, 9.905], [0.042, 8.603, 7.867], [5.588, 4.687, 8.292], [1.041, 8.725, 2.859], [0.268, 0.964, 9.233], [2.706, 3.704, 2.822], [0.333, 5.865, 0.06], [0.795, 0.193, 5.642], [2.783, 0.609, 0.735], [4.591, 5.788, 4.577], [5.414, 1.629, 3.154], [5.861, 2.276, 10.579], [9.868, 8.977, 0.308], [2.311, 8.444, 10.381], [4.284, 5.906, 0.287]], "O": [[1.028, 2.071, 6.113], [3.064, 6.683, 6.162], [10.45, 5.119, 1.756], [2.545, 8.35, 4.199], [1.279, 1.889, 0.167], [6.847, 6.166, 7.83], [8.78, 3.038, 6.294], [1.009, 10.174, 10.651], [9.509, 10.015, 9.16], [9.179, 5.184, 10.002], [6.932, 1.094, 9.224], [6.106, 2.976, 1.75], [10.269, 9.502, 5.989], [10.708, 7.607, 9.685], [8.294, 10.364, 0.466], [9.013, 7.862, 7.33], [6.514, 5.484, 4.019], [3.923, 1.746, 10.194], [7.454, 0.715, 3.18], [4.85, 10.514, 3.95], [1.814, 2.082, 8.477], [9.907, 1.145, 4.725], [0.085, 7.459, 3.952], [1.457, 4.471, 6.308], [7.754, 5.055, 1.688], [2.624, 5.453, 3.856], [9.175, 2.748, 0.779], [2.367, 6.367, 10.202], [7.868, 0.674, 6.368], [7.1, 9.427, 7.938], [2.524, 4.382, 0.943], [4.067, 7.856, 0.609], [2.147, 8.243, 8.413], [0.621, 6.81, 7.016], [3.278, 4.158, 8.119], [6.22, 2.901, 7.4], [10.097, 9.563, 2.213], [0.989, 3.06, 3.447], [8.751, 7.418, 0.773], [5.677, 0.467, 1.122], [4.93, 7.8, 4.692], [7.11, 3.671, 9.681], [1.375, 10.696, 3.705], [4.74, 5.439, 2.165], [5.014, 4.781, 6.241], [6.228, 6.326, 10.424], [0.914, 10.563, 7.775], [6.232, 9.114, 10.14], [6.419, 2.271, 4.785], [9.392, 2.204, 8.792], [6.226, 8.991, 2.142], [2.965, 9.815, 2.035], [4.667, 8.701, 7.251], [3.45, 1.765, 2.302], [8.938, 3.118, 3.549], [0.982, 7.725, 1.118], [4.685, 4.043, 10.166], [7.454, 8.801, 4.634], [2.848, 10.125, 5.787], [0.941, 4.628, 9.319], [4.471, 3.471, 3.962], [3.768, 2.172, 6.331], [3.678, 10.006, 10.283], [10.12, 5.257, 4.989], [4.343, 6.397, 8.714]], "Sr": [[10.324, 1.199, 2.343], [3.943, 0.217, 7.861], [9.178, 5.505, 7.33], [8.627, 6.84, 3.423]]}}, "structure_relaxed_by_dft": {"cubic_cell_side_angstrom": 10.753, "positions_angstrom": {"Al": [[7.802, 2.018, 7.562], [3.092, 10.079, 3.888], [5.033, 9.328, 0.689], [8.817, 3.397, 9.972], [3.571, 8.36, 5.858], [8.14, 1.725, 4.753], [5.878, 9.002, 3.879], [5.194, 3.029, 5.827], [6.248, 4.59, 2.529], [7.559, 10.202, 9.478], [2.319, 3.008, 6.925], [9.152, 3.969, 2.04], [7.843, 6.015, 0.171], [7.191, 10.444, 1.796]], "Hf": [[10.464, 3.268, 5.089], [8.244, 9.421, 6.28], [5.882, 7.802, 8.53], [1.164, 6.213, 5.086], [2.318, 6.037, 8.006], [2.538, 3.379, 9.896], [0.05, 8.591, 7.842], [5.569, 4.68, 8.267], [1.025, 8.707, 2.857], [0.268, 0.966, 9.216], [2.692, 3.679, 2.821], [0.332, 5.86, 0.069], [0.808, 0.197, 5.628], [2.772, 0.603, 0.734], [4.579, 5.773, 4.561], [5.405, 1.625, 3.149], [5.845, 2.277, 10.556], [9.847, 8.968, 0.304], [2.299, 8.421, 10.351], [4.265, 5.889, 0.292]], "O": [[1.021, 2.069, 6.116], [3.07, 6.654, 6.147], [10.434, 5.12, 1.771], [2.519, 8.313, 4.209], [1.264, 1.888, 0.169], [6.839, 6.16, 7.824], [8.756, 3.035, 6.285], [1.004, 10.154, 10.628], [9.494, 9.997, 9.133], [9.169, 5.178, 9.987], [6.919, 1.094, 9.2], [6.096, 2.976, 1.743], [10.256, 9.49, 5.97], [10.724, 7.609, 9.67], [8.283, 10.359, 0.457], [9.009, 7.842, 7.304], [6.507, 5.459, 4.021], [3.907, 1.744, 10.187], [7.444, 0.717, 3.174], [4.841, 10.491, 3.944], [1.797, 2.091, 8.465], [9.897, 1.146, 4.72], [0.063, 7.453, 3.949], [1.44, 4.463, 6.299], [7.744, 5.05, 1.682], [2.615, 5.421, 3.854], [9.159, 2.753, 0.777], [2.365, 6.345, 10.178], [7.862, 0.667, 6.358], [7.107, 9.385, 7.927], [2.515, 4.379, 0.948], [4.055, 7.838, 0.599], [2.158, 8.23, 8.378], [0.626, 6.805, 6.992], [3.269, 4.149, 8.105], [6.191, 2.883, 7.389], [10.063, 9.546, 2.211], [0.976, 3.036, 3.44], [8.737, 7.402, 0.747], [5.664, 0.472, 1.121], [4.91, 7.786, 4.666], [7.099, 3.677, 9.657], [1.38, 10.676, 3.676], [4.73, 5.426, 2.177], [5.001, 4.767, 6.228], [6.207, 6.314, 10.409], [0.921, 10.55, 7.754], [6.22, 9.106, 10.133], [6.41, 2.264, 4.783], [9.371, 2.198, 8.77], [6.209, 8.976, 2.137], [2.992, 9.771, 2.024], [4.667, 8.683, 7.228], [3.442, 1.755, 2.297], [8.913, 3.114, 3.548], [0.983, 7.702, 1.121], [4.673, 4.035, 10.145], [7.442, 8.776, 4.615], [2.839, 10.103, 5.763], [0.933, 4.628, 9.291], [4.459, 3.448, 3.963], [3.749, 2.167, 6.316], [3.67, 9.985, 10.261], [10.099, 5.255, 4.973], [4.334, 6.382, 8.702]], "Sr": [[10.29, 1.198, 2.34], [3.947, 0.214, 7.839], [9.164, 5.492, 7.31], [8.599, 6.815, 3.44]]}}, "run_times": ["melt and quench on the learned potential PET-MAD-S 1.6 (with VASP's single points, to correct its pressure), 6 runs (97 to 103 atoms): 6,100 to 6,640 s each on 4 vCPUs (AMD EPYC).", "r²SCAN+rVV10 relaxation in VASP, 6 runs (97 to 103 atoms): 295 to 788 s each on 16 vCPUs (AMD EPYC, Intel Xeon).", "r²SCAN response to a field in VASP, 4 runs (98 to 103 atoms): 686 to 1,016 s each on 16 vCPUs (AMD EPYC, Intel Xeon).", "r²SCAN+rVV10 force constants in VASP, 4 runs (98 to 103 atoms): 465 to 1,024 s each on 16 vCPUs (AMD EPYC, Intel Xeon).", "r²SCAN+rVV10 elastic constants in VASP, 6 runs (97 to 103 atoms): 842 to 1,842 s each on 16 vCPUs (AMD EPYC, Intel Xeon).", "HSE06 levels in VASP, 4 runs (98 to 103 atoms): 140 to 196 s each on 16 vCPUs (AMD EPYC, Intel Xeon).", "r²SCAN optical spectrum in VASP, 4 runs (98 to 103 atoms): 536 to 745 s each on 16 vCPUs (Intel Xeon)."]}